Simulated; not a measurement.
{"step": "Al(CH3CH(CH2)CH3)3Cl* → Al(CH3CH(CH2)CH3)2Cl* + CH3CH(CH2)CH3*", "abbreviations": {"CH3CH(CH2)CH3": "isobutyl, C4H9"}, "face": "Al₃Sc(111)", "about": "Part of a network of reactions for the thermal atomic layer deposition of Al3Sc on itself. The slab was cut from the crystal at rev-vdW-DF2's lattice (a = 4.094 Å), and is 7.3 Å thick, with its lowest 50% of atoms held and Al and Sc outermost. In rev-vdW-DF2 it had the lowest surface energy of 9 endings of 5 low-index faces that aren't polar, each in its smallest cell, at chemical potentials midway between those of the film's equilibria with its two neighbouring solids. In rev-vdW-DF2's tests of this slab with Cl, CO and an adatom, a finer k-mesh than the energies' moved an energy of adsorption by up to 0.03 eV (2.3%), a wider cell (where the site was the same) by 0.04 eV (2.8%), and more held layers by 0.11 eV (7.6%), where the percentages are of those energies' mean size.", "method": "Plane-wave PAW DFT in our DFT code. rev-vdW-DF2 made the structures and vibrations, from starts that learned potentials proposed, and r²SCAN+rVV10, optB88-vdW and RPBE are single points on those structures. optB88-vdW is close kin to rev-vdW-DF2, so their agreement shows little, and RPBE has no dispersion, so it binds large fragments too weakly. A star marks what is adsorbed. Each fragment is alone in its cell on a clean face, where a film that grows is crowded and rough. Energies are electronic, with no zero-point energy unless they say so. The slab is Al84Sc28, with its lowest 56 atoms held, in a cell of 2.03 nm² by 27.5 Å, with a dipole correction. Its k-mesh is 2×2 shifted for structures and 2×2 shifted for energies, which are extrapolated from a Gaussian smearing of 0.2 eV. Each energy had a search for lower electronic states. rev-vdW-DF2's also tested for a magnet, and the other methods have spin only where it found one. Wavenumbers are with the slab held still, so by the reduced mass the stretch of a bond to one of its atoms is too low, by up to about half where that atom is much the lighter. Reactants and products are each at their lowest found, and apart, from runs that aren't among those timed here. Atoms count as bonded within 1.22 times the sum of their covalent radii plus 0.1 Å, and hollows of different stacking aren't told apart.", "search": "The learned potential PET-MAD began 18 scans and 40 guesses with the bonds half made, and refined the lowest, which it also tried at 24 other places. Another learned potential climbed from 32 copies of the lowest tops. DFT tried 3 of the lowest paths, and a lower one may exist. Moves between sites and conformers are taken to be faster than the step. One calculator jumped between all these structures, which is the likely cause of any warning on its trajectory's energy.", "known_errors": ["Against 15 barriers of small molecules on Ru, Rh, Ir and NiAl, derived from measurements (three are those of functionals that match molecular beams, one of them RPBE), the mean absolute error was 0.41 eV (46% of the mean size) in rev-vdW-DF2, 0.50 (55%) in r²SCAN+rVV10, 0.35 (39%) in optB88-vdW and 0.16 (18%) in RPBE. On average rev-vdW-DF2 put the 7 from the gas 0.56 eV (77%) too low, the 5 splittings on the surface 0.29 eV (31%) too low and the 3 recombinations 0.28 eV (22%) too high. In rev-vdW-DF2, 29 differences between them of over 0.2 eV (0.87 on average) were 58% off, and 86% had the right sign. So rev-vdW-DF2 missed our pass mark (0.2 eV and 25%, with differences under 50% off and 85% right in sign). RPBE met it. Trends between faces are barely tested. No measured case had a halogen, a precursor or a large ligand, or was on Mo or a silicide.", "In all 26 whole reactions that were checked against tabulated enthalpies (of metal halides, carbonyls and RuO₄), all four methods put the way from the gaseous precursor to the film too far uphill, by a mean 1.6 to 1.9 eV a molecule (47% to 57% of the mean size). Their spread doesn't show this error, and how it's shared among the steps is unknown.", "A random 162 steps were searched again on PET-MAD alone, about three times as hard and from another seed. In rev-vdW-DF2 its top was over 0.1 eV lower (about 14% of a typical barrier) in 24, and that much higher in 11. Only 10 of the lower ones were converged saddles that lead to the products, and those were at most 0.5 eV lower.", "As a test of the program alone, VASP made r²SCAN+rVV10 single points on the same structures for 1099 steps of smaller fragments without spin. Its barriers differed from our DFT code's by a mean 0.004 eV (0.6% of their mean size), and by at most 0.03."], "outcome": "The top is a saddle that was converged on DFT's forces, with a negative curvature along its mode. DFT relaxations from its two sides gave the structures before and after it. Those could stop at 0.05 eV/Å, so either may be a shelf and no true minimum.", "top_above_the_reactants_eV": {"r²SCAN+rVV10": 0.74, "optB88-vdW": 0.85, "RPBE": 0.8}, "reaction_energy_eV": {"rev-vdW-DF2": -0.77, "r²SCAN+rVV10": -0.85, "optB88-vdW": -0.6, "RPBE": -0.52, "range": "0.33 eV, 48% of their mean size (0.25 eV without RPBE)", "signs": "agree"}, "rates": {"about": "By transition-state theory, at kT/h over the highest in free energy of the top and the two sides, with no tunnelling, diffusion or count of equivalent paths. Where two fragments meet, a constant is per site, and is to be multiplied by both coverages. The adsorbate's atoms vibrate harmonically on a rigid slab, with imaginary modes and those under 50 cm⁻¹ raised to that, which understates the entropy of what is loosely bound.", "°C": [200, 300, 400], "forward": {"rev-vdW-DF2_zero_point_change_to_the_top_eV": 0.01, "rev-vdW-DF2_prefactor_over_the_top_at_300_°C_per_s": "7.9e+12", "log10_rate_constant_per_s": {"rev-vdW-DF2": [4.8, 6.2, 7.2], "r²SCAN+rVV10": [4.9, 6.3, 7.3], "optB88-vdW": [3.7, 5.4, 6.5], "RPBE": [4.3, 5.8, 6.9], "range": [1.2, 0.9, 0.8], "range_without_RPBE": [1.2, 0.9, 0.8]}}, "backward": {"rev-vdW-DF2_zero_point_change_to_the_top_eV": 0.03, "rev-vdW-DF2_prefactor_over_the_top_at_300_°C_per_s": "9.0e+12", "log10_rate_constant_per_s": {"rev-vdW-DF2": [-3.5, -0.6, 1.4], "r²SCAN+rVV10": [-4.2, -1.2, 0.9], "optB88-vdW": [-2.8, 0.0, 1.9], "RPBE": [-1.4, 1.1, 2.9], "range": [2.8, 2.3, 2.0], "range_without_RPBE": [1.4, 1.2, 1.0]}}}, "in_rev-vdW-DF2": {"apart": {"Al(CH3CH(CH2)CH3)3Cl*": "Cl to 1 Sc", "Al(CH3CH(CH2)CH3)2Cl*": "Al to 2 Al and 1 Sc; Cl to 1 Sc", "CH3CH(CH2)CH3*": "C to 1 Al and 1 Sc; C to 1 Sc; H to 1 Sc"}, "along_the_path": {"before": {"eV_against_the_top_on_the_structures_mesh": -0.46, "parting_Al1–C15_Å": 2.4, "bonded": "C to 1 Al; H to 1 Sc; Cl to 1 Sc"}, "top": {"eV_against_the_top_on_the_structures_mesh": 0.0, "parting_Al1–C15_Å": 3.17, "bonded": "C to 1 Al and 1 Sc; Cl to 1 Sc"}, "after": {"eV_against_the_top_on_the_structures_mesh": -0.42, "parting_Al1–C15_Å": 3.96, "bonded": "Al to 1 Al and 1 Sc; C to 1 Al and 1 Sc; H to 1 Sc; Cl to 1 Al and 1 Sc"}}, "at_the_top": {"bonds_to_the_slab_Å": {"C15–Al(s)": [2.21], "C15–Sc(s)": [2.76], "Cl41–Sc(s)": [2.67]}, "own_bonds_Å": {"Al1–C2": 1.98, "C2–C5": 1.55, "C5–C7": 1.53, "C5–C11": 1.53, "C15–C18": 1.55, "C18–C20": 1.53, "C18–C24": 1.52, "Al1–C28": 1.97, "C28–C31": 1.54, "C31–C33": 1.53, "C31–C37": 1.53, "Al1–Cl41": 2.22}, "bader_charge_e": -0.96, "bader_charges_e": {"Al1": 2.15, "C2": -0.68, "C5": 0.09, "C7": 0.02, "C11": 0.02, "C15": -0.66, "C18": 0.08, "C20": 0.01, "C24": -0.02, "C28": -0.71, "C31": 0.08, "C33": 0.0, "C37": 0.02, "Cl41": -0.86}, "work_function_eV": {"clean": 4.43, "with_it": 3.87}, "d_band_centre_of_the_bonded_atoms_when_clean_eV": 1.96, "largest_move_of_a_slab_atom_Å": 0.2, "wavenumbers_cm-1": "45i 18 34 41 47 51 54 65 67 74 87 100 112 117 133 137 148 153 172 206 220 244 252 266 274 283 303 305 336 347 369 370 371 381 418 459 466 553 618 628 664 687 775 787 804 885 888 898 913 931 936 940 941 943 989 998 1008 1018 1020 1056 1104 1142 1157 1161 1161 1167 1184 1187 1200 1283 1293 1297 1313 1316 1320 1339 1342 1354 1356 1360 1369 1372 1377 1393 1400 1422 1428 1433 1434 1434 1443 1445 1447 1453 1458 1468 2782 2815 2840 2865 2874 2875 2882 2884 2912 2912 2914 2924 2926 2931 2951 2953 2976 2979 2980 2984 2987 2990 2997 2999 3000 3002 3009", "structure_Å": "Al1 0.00 0.00 3.46; C2 -1.57 -0.21 4.65; H3 -1.87 -1.26 4.75; H4 -2.41 0.30 4.12; C5 -1.42 0.40 6.06; H6 -2.41 0.36 6.55; C7 -0.98 1.87 6.03; H8 -0.97 2.30 7.04; H9 -1.65 2.47 5.40; H10 0.04 1.97 5.62; C11 -0.45 -0.43 6.92; H12 0.57 -0.40 6.51; H13 -0.41 -0.04 7.95; H14 -0.77 -1.48 6.97; C15 -1.30 -2.51 2.03; H16 -0.21 -2.43 2.22; H17 -1.75 -1.51 2.26; C18 -1.89 -3.46 3.11; H19 -1.44 -3.13 4.06; C20 -3.40 -3.32 3.30; H21 -3.71 -2.27 3.42; H22 -3.96 -3.73 2.43; H23 -3.73 -3.89 4.19; C24 -1.47 -4.91 2.93; H25 -1.77 -5.52 3.79; H26 -1.99 -5.40 2.07; H27 -0.39 -5.02 2.79; C28 1.89 -0.57 3.62; H29 2.45 0.00 2.85; H30 2.23 -0.17 4.60; C31 2.24 -2.06 3.54; H32 1.80 -2.47 2.61; C33 3.76 -2.27 3.42; H34 4.16 -1.73 2.54; H35 4.28 -1.87 4.30; H36 4.02 -3.33 3.32; C37 1.68 -2.86 4.71; H38 2.13 -2.52 5.66; H39 0.59 -2.74 4.80; H40 1.90 -3.93 4.60; Cl41 -0.25 1.99 2.51; Sc(s) -1.72 -4.32 -0.01; Al(s) -1.26 -1.52 0.06; Sc(s) -0.63 1.33 -0.06"}}, "notes": ["Whatever has over nine atoms other than H is in a wider cell than the rest. Each energy is taken against its own cell's clean slab."], "run_times": ["a search for a fragment's poses with the learned potential PET-MAD (153 atoms): 2,123 s on 16 vCPUs (Intel Xeon).", "a search for a step's saddles with the learned potential PET-MAD (153 atoms): 2,870 s on 16 vCPUs (AMD EPYC).", "rev-vdW-DF2 search for a saddle and its ends in our DFT code, with the learned potential PET-MAD choosing the steps, 2 runs (153 atoms): 243 to 2,183 s each on 16 vCPUs (AMD EPYC).", "rev-vdW-DF2 relaxation of a slab in our DFT code (112 atoms): 53 s on 16 vCPUs (AMD EPYC).", "rev-vdW-DF2 single point on a slab in our DFT code, with a search for lower electronic states, 3 runs (112 to 153 atoms): 47 to 972 s each on 16 vCPUs (AMD EPYC, Intel Xeon).", "r²SCAN+rVV10 single point on a slab in our DFT code, with a search for lower electronic states, 2 runs (112 to 153 atoms): 114 to 153 s each on 16 vCPUs (AMD EPYC).", "optB88-vdW single point on a slab in our DFT code, with a search for lower electronic states, 2 runs (112 to 153 atoms): 37 to 52 s each on 16 vCPUs (AMD EPYC).", "RPBE single point on a slab in our DFT code, with a search for lower electronic states, 2 runs (112 to 153 atoms): 37 to 93 s each on 16 vCPUs (AMD EPYC, Intel Xeon).", "searches for saddles and their ends with a learned potential, and not DFT (153 atoms): 32 s on one shared H100.", "rev-vdW-DF2 force constants of an adsorbate by finite differences in our DFT code, 7 runs (153 atoms): 855 to 2,322 s each on 16 vCPUs (AMD EPYC, Intel Xeon)."]}